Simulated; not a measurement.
{"formula": "Hg2CdTe3", "space_group": "Cc", "property": "relaxed structure and formation energy", "method": {"name": "r²SCAN+rVV10", "program": "dft", "known_error": "On compounds with a large volume per atom in our tests, it missed measured formation enthalpies by 0.06 eV per atom and volumes by 1.7% on average. Its competing phases and elements may have used any of our builds. Put on one zero, their energies agreed within 0.13 meV per atom in nine of ten, but about one magnetic run in fifty ended in another state."}, "notes": ["A learned potential took the relaxation's first steps, and DFT finished it. No distortion of lower symmetry was looked for, except any that an order of spins or orbitals brings, so the crystal may be unstable against one.", "The hull is built from a list of measured and predicted phases of these elements, in the same method. Most of those were relaxed by a learned potential and then loosely by DFT, which in a few left the potential's cell as it was.", "A label such as Hg1 counts that element's sites, in the structure's order.", "The formation energy is relative to solid Hg, hcp Cd and trigonal Te.", "Our list of phases has no other structure of this formula, so none was compared."], "caution": "Some of these results are doubtful; see the notes after them.", "values": {"formation_energy_eV_per_atom": -0.275, "energy_above_hull_meV_per_atom": 4, "cohesive_energy_eV_per_atom": 2.0, "band_gap_eV": 0.06, "gap_is_direct": true, "least_direct_gap_eV": 0.06, "density_g_per_cm3": 7.15, "volume_Å3_per_atom": 34.69, "magnetic_order": "none", "formation_energy_with_spin_orbit_eV_per_atom": -0.285, "band_gap_with_spin_orbit_eV": 0.0, "states_at_fermi_level_with_spin_orbit_per_eV_per_atom": 0.008, "dimensions_of_bonding": 3, "is_polar": true, "nearest_neighbours_Å": {"Cd–Te": 2.82, "Hg–Te": 2.82}, "neighbours": {"Hg1": "4 Te at 2.83 Å [HgTe₄ tetrahedron]", "Hg2": "4 Te (1 at 2.82 and 3 at 2.83 Å) [HgTe₄ tetrahedron]", "Cd": "4 Te at 2.82 Å [CdTe₄ tetrahedron]", "Te1": "1 Cd at 2.82 Å and 3 Hg (1 at 2.82 and 2 at 2.83 Å)", "Te2": "2 Cd at 2.82 Å and 2 Hg at 2.83 Å", "Te3": "1 Cd at 2.82 Å and 3 Hg at 2.83 Å"}, "lowest_mixture_of_other_formulas": [{"formula": "HgTe", "space_group": "F-43m", "share_of_atoms": 0.667, "formation_energy_eV_per_atom": -0.161, "structure_is_from": "the Materials Project"}, {"formula": "CdTe", "space_group": "F-43m", "share_of_atoms": 0.333, "formation_energy_eV_per_atom": -0.517, "structure_is_from": "the Materials Project"}], "energy_above_that_mixture_meV_per_atom": 4}, "structure": {"cell": {"a": 7.987, "b": 13.836, "c": 7.992, "beta": 109.48}, "sites": [["Hg", "4a", 0, 0.0832, 0], ["Hg", "4a", 0.0005, 0.25, 0.5005], ["Cd", "4a", -0.0003, 0.4166, 0.9997], ["Te", "4a", 0.3745, 0.4165, 0.1249], ["Te", "4a", 0.3755, 0.0829, 0.1256], ["Te", "4a", 0.3757, 0.2498, 0.6253]], "relaxed_in": "r²SCAN+rVV10", "before_relaxation": {"source": "a calculated one from the Alexandria database", "space_group": "Cc", "cell": {"a": 8.126, "b": 14.075, "c": 8.131, "beta": 109.52}, "sites": [["Hg", "4a", 0, 0.083, 0], ["Hg", "4a", 0.0016, 0.2506, 0.501], ["Cd", "4a", 0.0004, 0.4168, 0.9998], ["Te", "4a", 0.3748, 0.4162, 0.1247], ["Te", "4a", 0.376, 0.0826, 0.1261], ["Te", "4a", 0.3769, 0.2496, 0.6254]]}}, "notes_on_the_results": {"notes": ["The values with spin–orbit coupling rest on a further run, with no atom moved. All the others leave it out. The states at the Fermi level that it has with the coupling are averaged over about 0.1 eV, and the mesh of k-points doesn't resolve so few.", "With a gap as narrow as this crystal's, r²SCAN+rVV10 can put the wrong valley lowest, as it does in Ge.", "Through its 4 Te, each Hg shares corners with 7 Hg (Hg–Te–Hg 109 to 110°) and 5 Cd. Through its 4 Te, Cd shares corners with 10 Hg and 2 Cd (Cd–Te–Cd 110°).", "The relaxed crystal is itself among the listed phases, one from Alexandria.", "No lower state came from starting with parallel spins.", "The band gap is direct, at Γ.", "With spin–orbit coupling it has no gap, as the valence and conduction bands touch.", "In r²SCAN+rVV10, a gap as narrow as this crystal's is often half the real one, or less."]}, "run_times": {"relaxation_and_ground_state": ["The learned potential PET-MAD, first guess at the structure, which DFT may not use (12 atoms): 9 s on 4 vCPUs (Intel Xeon).", "r²SCAN+rVV10 single point (12 atoms, 3×3×3 k-mesh, spin-polarised): 29 s on 4 vCPUs (AMD EPYC).", "r²SCAN+rVV10 single point, 5 runs (12 atoms): from 11 s (100 k-points, light settings) to 27 s (240 k-points) on 16 vCPUs (AMD EPYC), summing to 91 s.", "r²SCAN+rVV10 relaxation (12 atoms, 96 k-points, 6 steps): 36 s on 16 vCPUs (AMD EPYC).", "r²SCAN+rVV10 single point with band energies, 3 runs (12 atoms, 5×5×5 k-mesh): from 15 s (bands at 5 k-points) to 42 s (bands at 193 k-points) on 16 vCPUs (AMD EPYC), summing to 74 s.", "r²SCAN+rVV10+SOC single point with band energies (12 atoms, 80 k-points, bands at 9 k-points): 37 s on 16 vCPUs (AMD EPYC).", "r²SCAN+rVV10+SOC single point with density of states (12 atoms, 60 k-points, 480-point k-mesh for the density of states): 10 min on 16 vCPUs (AMD EPYC).", "Together these used 3.8 vCPU-hours."]}}